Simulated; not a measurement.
{"formula": "CdSiAs2", "space_group": "I-42d", "property": "Seebeck coefficient against doping and temperature", "of": {"carriers": "holes"}, "method": {"name": "Boltzmann equation at a constant relaxation time, on HSE06's bands with spin–orbit coupling, as our own script fitted them to its levels and r²SCAN's", "program": "The DFT code and BoltzTraP2 26.3.1", "known_error": "In our only tests with gaps over 1 eV in r²SCAN, on three oxides and TiCoSb, whose gaps reach 2.2 eV, it fell short of all 14 measured coefficients, typically by a third."}, "notes": ["BoltzTraP2 interpolated the bands from 196 k-points that symmetry leaves distinct, and misses further points near the edges by about 2 meV.", "Each mass is that of one parabolic band with as many holes and the same conductivity or Seebeck coefficient.", "The values without an axis are for grains of all orientations side by side.", "While one sign of carrier conducts, the coefficient depends on how the relaxation time changes with energy, and not on its length. The second set of values has scattering in proportion to the density of states, which in doped crystals missed measurements by more, nearly always falling short, and sometimes had the wrong sign.", "Doping only moves the Fermi level in the static crystal's bands, which is crude at 10²¹ per cm³. Phonon drag and polarons are left out, and whether the crystal can be so doped or so heated isn't calculated."], "caution": "Some of these results are doubtful; see the notes after them.", "structure": {"cell": {"a": 5.918, "c": 10.934}, "sites": [["Cd", "4a", 0, 0, 0], ["Si", "4b", 0, 0, 0.5], ["As", "8d", 0.2905, 0.25, 0.125]], "relaxed_in": "r²SCAN", "starting_structure": "a calculated one from the Materials Project"}, "values": {"net_doping_per_cm3": [1e+18, 1e+19, 1e+20, 1e+21], "seebeck_coefficient_microvolt_per_K": {"300 K": [352, 187, 101, 51], "600 K": [528, 340, 193, 93], "900 K": [638, 442, 265, 126]}, "seebeck_coefficient_with_scattering_by_density_of_states_microvolt_per_K": {"300 K": [257, 87, 17, -5], "600 K": [384, 195, 58, 4], "900 K": [477, 283, 114, 19]}, "seebeck_coefficient_by_axis_microvolt_per_K": {"a": {"300 K": [383, 213, 108, 51], "600 K": [551, 359, 200, 94], "900 K": [649, 452, 270, 126]}, "c": {"300 K": [326, 159, 89, 51], "600 K": [498, 311, 181, 92], "900 K": [619, 425, 255, 124]}}, "conductivity_over_relaxation_time_1e18_per_ohm_m_s": {"300 K": [0.091, 0.81, 6.1, 43], "600 K": [0.066, 0.64, 5.5, 40], "900 K": [0.051, 0.5, 4.7, 35]}, "conductivity_over_relaxation_time_by_axis_1e18_per_ohm_m_s": {"a": {"300 K": [0.064, 0.63, 5.9, 43], "600 K": [0.058, 0.57, 5.4, 39], "900 K": [0.048, 0.48, 4.5, 34]}, "c": {"300 K": [0.15, 1.2, 6.4, 45], "600 K": [0.082, 0.77, 5.9, 40], "900 K": [0.056, 0.55, 4.9, 35]}}, "undoped_seebeck_coefficient_microvolt_per_K": {"900 K": -512}, "undoped_seebeck_coefficient_with_scattering_by_density_of_states_microvolt_per_K": {"900 K": -789}, "undoped_seebeck_coefficient_by_axis_microvolt_per_K": {"a": {"900 K": -529}, "c": {"900 K": -480}}, "undoped_conductivity_over_relaxation_time_1e18_per_ohm_m_s": {"900 K": 0.00048}, "undoped_conductivity_over_relaxation_time_by_axis_1e18_per_ohm_m_s": {"a": {"900 K": 0.00047}, "c": {"900 K": 0.0005}}, "undoped_carriers_of_each_sign_per_cm3": {"900 K": 1800000000000000.0}, "fermi_level_below_the_valence_band_top_eV": {"300 K": [-0.04, 0.04, 0.15, 0.35], "600 K": [-0.16, -0.03, 0.11, 0.32], "900 K": [-0.33, -0.15, 0.05, 0.29]}, "conductivity_mass_in_electron_masses": {"300 K": [0.31, 0.35, 0.46, 0.65], "600 K": [0.43, 0.44, 0.51, 0.71], "900 K": [0.56, 0.56, 0.61, 0.82]}, "seebeck_mass_in_electron_masses": {"300 K": [0.33, 0.4, 0.79, 1.7], "600 K": [0.66, 0.7, 0.98, 1.7], "900 K": [1.0, 1.0, 1.2, 1.6]}, "highest_power_factor_over_relaxation_time_1e10_W_per_m_K2_s": {"300 K": 11, "600 K": 35, "900 K": 55}, "doping_at_that_power_factor_per_cm3": {"300 K": 1e+21, "600 K": 8e+20, "900 K": 8e+20}, "seebeck_coefficient_at_that_power_factor_microvolt_per_K": {"300 K": 51, "600 K": 103, "900 K": 138}, "with_a_coefficient_of_at_least_100_microvolt_per_K": {"highest_power_factor_over_relaxation_time_1e10_W_per_m_K2_s": {"300 K": 6.3}, "doping_at_that_power_factor_per_cm3": {"300 K": 1e+20}, "seebeck_coefficient_at_that_power_factor_microvolt_per_K": {"300 K": 100}}, "gap_of_these_bands_eV": 1.43}, "ground_state": {"method": "r²SCAN", "program": "dft", "energy_above_hull_meV_per_atom": 0, "magnetic_order": "none"}, "notes_on_the_results": {"notes": ["The bands are r²SCAN's, corrected by a fit to HSE06's own levels at 46 k-points. Near the edges the fit misses a point that is left out of it by about 2 meV, on average.", "The bands have a gap of 1.43 eV, against a gap of 1.05 eV in r²SCAN with spin–orbit coupling.", "Within 0.3 eV of their top, the valence bands have maxima at Γ (one valley) and at Γ (one valley, 0.23 eV lower).", "The undoped values hang on the gap, and the coefficient above all on the assumption that electrons and holes have the same relaxation time. At 900 K they hold only for a perfect crystal, since a real one's defects can outnumber so few carriers. At 300 and 600 K the gap is too wide for the sums to give them.", "The highest power factor is sought among the dopings of 10¹⁷ to 10²¹ per cm³ that give the coefficient the carriers' own sign, and leave the Fermi level within 0.5 eV of the gap. At 300 K it is still rising at one of those limits. At 300 K its coefficient is under 100 μV/K in size, so the carriers' own conduction of heat would leave a poor thermoelectric.", "The remaining notes are on the crystal's structure and ground state.", "At its size, the gap in r²SCAN is typically 20 to 40% too narrow, by our tests, and can be under half the real one."]}, "run_times": {"this_property": ["r²SCAN+SOC single point with band energies, 4 runs (8 atoms, 75 k-points): from 17 s (bands at 25 k-points) to 82 s (bands at 89 k-points) on 16 vCPUs (AMD EPYC), summing to 2.6 min.", "r²SCAN+SOC single point with band energies, 2 runs (8 atoms, 75 k-points): 37 s (bands at 4 k-points) and 38 s (bands at 5 k-points) on 4 vCPUs (AMD EPYC).", "Gaussian-process model of a hybrid's correction to the bands, 3 runs: 1 to 2 s each on 4 vCPUs (AMD EPYC), summing to 4 s.", "HSE06+SOC single point with band energies, 2 runs (8 atoms, 16 k-points, light settings): 5.0 min (bands at 23 k-points) and 5.9 min (bands at 18 k-points) on 16 vCPUs.", "BoltzTraP2, band interpolation and Boltzmann transport (8 atoms, 16 bands, 196 irreducible k-points): 12 s on 4 vCPUs (AMD EPYC).", "BoltzTraP2, band interpolation and search for valleys (8 atoms, 16 bands, 196 irreducible k-points): 10 s on 4 vCPUs (AMD EPYC).", "Together these used 3.7 vCPU-hours."]}}